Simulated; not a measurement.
{"formula": "MoMnIrGe", "space_group": "F-43m", "property": "Bader charges", "method": {"name": "r²SCAN, with Bader's analysis of the density", "program": "our DFT code", "known_error": "In our tests on over 100 crystals, our DFT code's and VASP's mean charges of an element differed by 0.01 e in the median, and by about 0.3 e at most, in perchlorates, where our DFT code's match a calculation with all the electrons."}, "notes": ["A Bader charge is not an oxidation state: in a salt it's usually smaller, and in an alloy it also counts how the atoms share the space.", "Our own script averages the atoms' charges, and gives any maximum of the density on a bond between two like atoms of a non-metal or metalloid to those atoms.", "Electrons between the atoms, as in an electride, count as an atom's unless the density has a maximum there.", "The values leave out spin–orbit coupling.", "The remaining notes are on the crystal's structure and ground state.", "r²SCAN can give a metal moments that are too large, or that the real one lacks, and can choose the wrong order."], "structure": {"cell": {"a": 6.08}, "sites": [["Mo", "4a", 0, 0, 0], ["Mn", "4c", 0.25, 0.25, 0.25], ["Ir", "4b", 0.5, 0.5, 0.5], ["Ge", "4d", 0.75, 0.75, 0.75]], "relaxed_in": "r²SCAN", "starting_structure": "a calculated one from the Alexandria database"}, "values": {"mean_charges_e": {"Mo": 0.38, "Mn": 0.66, "Ir": -1.17, "Ge": 0.13}, "mean_basin_volumes_Å3": {"Mo": 14.5, "Mn": 10.0, "Ir": 18.8, "Ge": 12.9}}, "ground_state": {"method": "r²SCAN", "program": "our DFT code", "energy_above_hull_meV_per_atom": 97, "magnetic_order": "ferrimagnetic"}, "run_times": {"this_property": ["Our DFT code, r²SCAN single point with Bader charges (4 atoms, 16×16×16 k-mesh, spin-polarised): 41 s on 4 vCPUs (AMD EPYC)."]}}